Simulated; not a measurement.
{"formula": "Sr2ZnSi2O7", "space_group": "P-42_1m", "property": "band gap under pressure", "method": {"name": "r²SCAN, from cells of slightly less and more volume with the shape and atoms relaxed, at 0 K", "program": "dft", "known_error": "In our tests of r²SCAN on nine mostly stiff crystals without moments, the gap's dE/d ln V was on average 1.0 eV from the measured one and its dE/dP 7 meV per GPa, though a soft crystal's error per GPa can be many times that."}, "notes": ["The remaining notes are on the crystal's structure and ground state.", "The gap in r²SCAN is typically 20 to 30% too narrow, by our tests."], "structure": {"cell": {"a": 8.002, "c": 5.169}, "sites": [["Sr", "4e", 0.1655, 0.6655, 0.4931], ["Zn", "2a", 0, 0, 0], ["Si", "4e", 0.3613, 0.8613, 0.0529], ["O", "2c", 0, 0.5, 0.8393], ["O", "4e", 0.3603, 0.8603, 0.7432], ["O", "8f", 0.0799, 0.1903, 0.8012]], "relaxed_in": "r²SCAN", "starting_structure": "a calculated one from the Materials Project"}, "values": {"gap_slope_with_pressure_meV_per_GPa": 42.5, "gap_slope_with_log_volume_eV": -4.15, "least_direct_gap_slope_with_log_volume_eV": -4.35, "hydrostatic_bulk_modulus_GPa": 97.6}, "ground_state": {"method": "r²SCAN", "program": "dft", "energy_above_hull_meV_per_atom": 0, "band_gap_eV": 4.59, "magnetic_order": "none"}, "notes_on_the_results": {"notes": ["With 2% less and more volume (steps of 0.02 in ln V), and the shape and atoms relaxed, the pressure changes by +2.03 and −1.87 GPa, which is a bulk modulus of 97.6 GPa. Each 1% of volume changes a by 0.30% and c by 0.39%.", "The r²SCAN gap changes by +81 meV when squeezed and by −85 meV when stretched, so dE/d ln V is −4.15 eV and dE/dP is 42.5 meV per GPa.", "The least direct gap changes by +85 meV when squeezed and by −89 meV when stretched, so its dE/d ln V is −4.35 eV and its dE/dP is 44.5 meV per GPa."]}, "run_times": {"this_property": ["r²SCAN relaxation in a fixed cell, 5 runs (24 atoms, 175 k-points): from 15 s (2 steps) to 27 s (5 steps) on 16 vCPUs (AMD EPYC), summing to 1.7 min.", "r²SCAN single point with band energies, 3 runs (24 atoms, 24 k-points, bands at 31 k-points): 10 to 11 s each on 16 vCPUs (AMD EPYC), summing to 31 s.", "Together these used 36 vCPU-minutes."]}}